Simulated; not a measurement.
{"series": "Core levels after adsorption of the β-diketones on bare Si(100), with buckled dimers (p(2×2))", "what_changes": "the end groups", "about": "These values are gathered from the members' own records, and the series may have further members that aren't given here. A pair of members is compared in the methods that have both. The methods disagree on it if two put it in opposite orders, each by more than any stated margin, and it's otherwise too close to tell if one is within that margin. Signs are counted likewise. A percentage is null where the mean size is within the margin. Agreement between methods doesn't show that they're right.", "quantities": [{"quantity": "O 1s binding energy from the clean face's vacuum level, in eV", "methods_and_checks": ["Plane-wave PAW DFT in VASP 6.6.1, as the difference of total energies with and without a core hole, corrected on a surface for the hole's periodic images. Each functional takes the same structure, which r²SCAN+rVV10 in our DFT code relaxed, mostly from a learned potential's proposal. Each element's binding energies are tied to one measured line, so the functionals' agreement on their size shows little, and it's their changes between members that test them. The runs have a frozen core, and on our test molecules r²SCAN's 2p shifts of Al, Si, P and S were on average 6 to 7% larger than all-electron PySCF's, by up to 0.6 eV, and some metals' were off by as large a share or more. A small shift whose initial- and final-state parts nearly cancel can be off by a larger one. A member with unlike atoms of an element gives the sort that its note names. Unless the quantity names an element, that atom can be of another element from one member to the next, as the one that binds comes first. Outside metals each face has its own zero, its vacuum level, so a change of binding energy between faces includes that of their potentials, and spectra wouldn't show it as it stands. Members can differ in their site and coverage, and their own records have the known errors."], "members": [{"member": "Hacac", "note": "1s of O in Hacac, bonded to C, and to Si of the surface", "r²SCAN": 536.96, "HSE06": 536.87, "PBEsol": 537.0}, {"member": "Hhfac", "note": "1s of O in Hhfac, bonded to C, and to Si of the surface; its sort is unchecked against measurements", "r²SCAN": 537.48, "HSE06": 537.41, "PBEsol": 537.46}], "agreement": {"margin": 0.1, "all methods": {"on_each_member's_sign": {"agree": 2, "disagree": 0}, "on_each_pair's_order": {"agree": 1, "disagree": 0}}, "HSE06 against r²SCAN": {"on_each_member's_sign": {"agree": 2, "disagree": 0}, "on_each_pair's_order": {"agree": 1, "disagree": 0}, "mean_difference": -0.08, "mean_absolute_difference_as_percent_of_the_mean_size": 0.0, "mean_absolute_difference_in_changes_between_members_as_percent_of_their_mean_size": 3.8}, "PBEsol against r²SCAN": {"on_each_member's_sign": {"agree": 2, "disagree": 0}, "on_each_pair's_order": {"agree": 1, "disagree": 0}, "mean_difference": 0.01, "mean_absolute_difference_as_percent_of_the_mean_size": 0.0, "mean_absolute_difference_in_changes_between_members_as_percent_of_their_mean_size": 11.5}}}, {"quantity": "shift of the named atom's line from the free molecule's, in eV", "methods_and_checks": ["Plane-wave PAW DFT in VASP 6.6.1, as the difference of total energies with and without a core hole, corrected on a surface for the hole's periodic images. Each functional takes the same structure, which r²SCAN+rVV10 in our DFT code relaxed, mostly from a learned potential's proposal. Each element's binding energies are tied to one measured line, so the functionals' agreement on their size shows little, and it's their changes between members that test them. The runs have a frozen core, and on our test molecules r²SCAN's 2p shifts of Al, Si, P and S were on average 6 to 7% larger than all-electron PySCF's, by up to 0.6 eV, and some metals' were off by as large a share or more. A small shift whose initial- and final-state parts nearly cancel can be off by a larger one. A member with unlike atoms of an element gives the sort that its note names. Unless the quantity names an element, that atom can be of another element from one member to the next, as the one that binds comes first. Outside metals each face has its own zero, its vacuum level, so a change of binding energy between faces includes that of their potentials, and spectra wouldn't show it as it stands. Members can differ in their site and coverage, and their own records have the known errors."], "members": [{"member": "Hacac", "note": "1s of O in Hacac, bonded to C, and to Si of the surface; counted from free Hacac's O bonded to C", "HSE06": -0.32, "PBEsol": -0.33}, {"member": "Hhfac", "note": "1s of O in Hhfac, bonded to C, and to Si of the surface; counted from free Hhfac's O bonded to C; its sort is unchecked against measurements", "HSE06": -1.5, "PBEsol": -1.48}]}, {"quantity": "C 1s binding energy from the clean face's vacuum level, in eV", "methods_and_checks": ["Plane-wave PAW DFT in VASP 6.6.1, as the difference of total energies with and without a core hole, corrected on a surface for the hole's periodic images. Each functional takes the same structure, which r²SCAN+rVV10 in our DFT code relaxed, mostly from a learned potential's proposal. Each element's binding energies are tied to one measured line, so the functionals' agreement on their size shows little, and it's their changes between members that test them. The runs have a frozen core, and on our test molecules r²SCAN's 2p shifts of Al, Si, P and S were on average 6 to 7% larger than all-electron PySCF's, by up to 0.6 eV, and some metals' were off by as large a share or more. A small shift whose initial- and final-state parts nearly cancel can be off by a larger one. A member with unlike atoms of an element gives the sort that its note names. Unless the quantity names an element, that atom can be of another element from one member to the next, as the one that binds comes first. Outside metals each face has its own zero, its vacuum level, so a change of binding energy between faces includes that of their potentials, and spectra wouldn't show it as it stands. Members can differ in their site and coverage, and their own records have the known errors."], "members": [{"member": "Hacac", "note": "1s of C in Hacac, bonded to O and 2 C, and to Si of the surface", "r²SCAN": 290.64, "HSE06": 290.68, "PBEsol": 290.7}, {"member": "Hhfac", "note": "1s of C in Hhfac, bonded to O and 2 C, and to Si of the surface; its sort is unchecked against measurements", "r²SCAN": 291.46, "HSE06": 291.57, "PBEsol": 291.44}], "agreement": {"margin": 0.1, "all methods": {"on_each_member's_sign": {"agree": 2, "disagree": 0}, "on_each_pair's_order": {"agree": 1, "disagree": 0}}, "HSE06 against r²SCAN": {"on_each_member's_sign": {"agree": 2, "disagree": 0}, "on_each_pair's_order": {"agree": 1, "disagree": 0}, "mean_difference": 0.075, "mean_absolute_difference_as_percent_of_the_mean_size": 0.0, "mean_absolute_difference_in_changes_between_members_as_percent_of_their_mean_size": 8.5}, "PBEsol against r²SCAN": {"on_each_member's_sign": {"agree": 2, "disagree": 0}, "on_each_pair's_order": {"agree": 1, "disagree": 0}, "mean_difference": 0.02, "mean_absolute_difference_as_percent_of_the_mean_size": 0.0, "mean_absolute_difference_in_changes_between_members_as_percent_of_their_mean_size": 9.8}}}, {"quantity": "shift from the substrate's own line, of a surface atom that the species has changed, in eV", "methods_and_checks": ["Plane-wave PAW DFT in VASP 6.6.1, as the difference of total energies with and without a core hole, corrected on a surface for the hole's periodic images. Each functional takes the same structure, which r²SCAN+rVV10 in our DFT code relaxed, mostly from a learned potential's proposal. Each element's binding energies are tied to one measured line, so the functionals' agreement on their size shows little, and it's their changes between members that test them. The runs have a frozen core, and on our test molecules r²SCAN's 2p shifts of Al, Si, P and S were on average 6 to 7% larger than all-electron PySCF's, by up to 0.6 eV, and some metals' were off by as large a share or more. A small shift whose initial- and final-state parts nearly cancel can be off by a larger one. A member with unlike atoms of an element gives the sort that its note names. Unless the quantity names an element, that atom can be of another element from one member to the next, as the one that binds comes first. Outside metals each face has its own zero, its vacuum level, so a change of binding energy between faces includes that of their potentials, and spectra wouldn't show it as it stands. Members can differ in their site and coverage, and their own records have the known errors."], "members": [{"member": "Hacac", "note": "2p3/2 of surface Si bonded to 3 Si, and to O of the species", "r²SCAN": 0.7, "HSE06": 0.69, "PBEsol": 0.63}, {"member": "Hhfac", "note": "2p3/2 of surface Si bonded to 3 Si, and to O of the species; its sort is unchecked against measurements", "r²SCAN": 0.84, "HSE06": 0.85, "PBEsol": 0.76}], "agreement": {"margin": 0.1, "all methods": {"on_each_member's_sign": {"agree": 2, "disagree": 0}, "on_each_pair's_order": {"agree": 1, "disagree": 0}}, "HSE06 against r²SCAN": {"on_each_member's_sign": {"agree": 2, "disagree": 0}, "on_each_pair's_order": {"agree": 1, "disagree": 0}, "mean_difference": 0.0, "mean_absolute_difference_as_percent_of_the_mean_size": 1.3, "mean_absolute_difference_in_changes_between_members_as_percent_of_their_mean_size": 14.3}, "PBEsol against r²SCAN": {"on_each_member's_sign": {"agree": 2, "disagree": 0}, "on_each_pair's_order": {"agree": 1, "disagree": 0}, "mean_difference": -0.075, "mean_absolute_difference_as_percent_of_the_mean_size": 9.7, "mean_absolute_difference_in_changes_between_members_as_percent_of_their_mean_size": 7.1}}}]}